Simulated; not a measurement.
{"formula": "Zn4Al3", "space_group": "P-1", "property": "optical response and colour of a metal", "method": {"name": "r²SCAN", "program": "dft", "known_error": "In our tests on 21 metals, its reflectance near 633 nm missed the measured one by 4 percentage points in the median, but by 19 to 28 in copper, TiN and AuAl₂, and in an earlier test by 38 in VN."}, "notes": ["The spectrum is that of independent particles, without local fields or spin–orbit coupling. The free electrons' damping isn't calculated, but taken as 0.1 eV. The transitions between bands are smeared by 0.1 eV, and their lifetimes, which would smooth peaks and dips, are left out.", "A reflectance is a flat surface's at normal incidence, and the colour is that of its mirror reflection in daylight. They and ε are means over polarisations. The film is free-standing and has that mean ε, and the sunlight is AM1.5G. The sphere is far smaller than the wavelength, and a value for a range is a mean over photon energy. The dip is the lowest clear local minimum from 390 to 750 nm, and its place is only rough.", "The lowest plasmon is taken as the first energy at which ε₁ rises through zero with an ε₂ under 2, or under 5 if that zero is sharp. The strongest peak of energy loss can lie far higher. Over 8 eV ε₁ often grazes zero, so the plasmon can be many eV wide, and another zero could have counted. Its energy hasn't been tested against measurement.", "The remaining notes are on the crystal's structure and ground state.", "The crystal's structure is within 0.1 Å of space group C2/m."], "structure": {"cell": {"a": 3.932, "b": 4.758, "c": 6.269, "alpha": 96.76, "beta": 90.57, "gamma": 113.64}, "sites": [["Zn", "2i", 0.1413, 0.2839, 0.429], ["Zn", "2i", 0.2869, 0.5739, 0.8543], ["Al", "1a", 0, 0, 0], ["Al", "2i", 0.4263, 0.8513, 0.2863]], "relaxed_in": "r²SCAN", "starting_structure": "a calculated one from the Alexandria database"}, "values": {"unscreened_plasma_energy_of_free_electrons_eV": 11.32, "least_unscreened_plasma_energy_over_polarisations_eV": 10.72, "polarisation_of_plasmon_and_onset": "none, as they are those of the mean ε", "lowest_plasmon_eV": 14.19, "interband_onset_eV": null, "reflectance_percent": {"450 nm": 85, "550 nm": 74, "633 nm": 72, "650 nm": 77}, "permittivity_at_633_nm": {"ε1": -16, "ε2": 19}, "dip_in_reflectance": {"wavelength_nm": 610, "reflectance_percent": 70}, "interband_ε2": {"0.5 eV": 88, "0.75 eV": 30, "1 eV": 12, "1.25 eV": 7.0, "1.5 eV": 5.6, "2 eV": 20, "3 eV": 10, "5 eV": 1.4}, "plasmonic_quality_−ε1/ε2_at_633_nm": 0.87, "colour_CIELAB": {"L*": 89, "a*": 1, "b*": -8, "C*": 8}, "sunlight_absorbed_by_an_opaque_piece_percent": 12, "daylight_through_a_10_nm_film_percent": 12, "width_of_hyperbolic_range_eV": 0.0, "absorption_of_a_small_sphere_in_water_um2_per_um3": {"400 to 700 nm": 5.7, "700 to 1350 nm": 0.61}, "mean_interband_ε2_from_800_to_2500_nm": 22}, "ground_state": {"method": "r²SCAN", "program": "dft", "energy_above_hull_meV_per_atom": 42, "magnetic_order": "none"}, "notes_on_the_results": {"notes": ["The free electrons' plasma energy is 11.32 eV (11.7 at 13° from a, 11.5 at 43° from c and 10.7 at 37° from b). With the transitions between bands, the lowest plasmon lies at 14.19 eV, where the mean ε₁ rises through zero and ε₂, with the free electrons' part, is 0.46.", "Up to 8 eV, the mean ε₂ of the transitions between bands has a local peak of 29 at 2.3 eV. It is already over 1 at 0.3 eV, the lowest energy that is looked at, so no onset is given. A clear window, in which it stays under 1 just above the plasmon, is looked for only where the plasmon lies under 5 eV.", "At 633 nm, depending on the polarisation, the reflectance runs from 69 to 77%, a contrast of 7 points by the unrounded values.", "Between 0.5 and 5 eV, a small sphere of it in water absorbs with its most prominent peak at 1.96 eV, where its cross-section for each volume is 7.8 μm² per μm³ and ε is −13 + 17i for the polarisation that absorbs most. By 5 eV that cross-section has risen further, to 35. The sphere's plasmon needs ε₁ near −3.5 and a small ε₂."]}, "run_times": {"this_property": ["r²SCAN single point with independent-particle optics (7 atoms, 594 k-points, 64 bands, k·p interpolation between the k-points): 64 s on 16 vCPUs (Intel Xeon)."]}}